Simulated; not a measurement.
{"formula": "LaAg6Zn2", "space_group": "P4/mmm", "property": "relaxed structure and formation energy", "method": {"name": "r²SCAN", "program": "dft", "known_error": "On alloys and other crystals with few anions or none in our tests, it missed measured formation enthalpies by 0.05 eV per atom and volumes by 1.5% on average. Its competing phases and elements may have used any of our builds. Put on one zero, their energies agreed within 0.13 meV per atom in nine of ten, but about one magnetic run in fifty ended in another state."}, "notes": ["A learned potential took the relaxation's first steps, and DFT finished it. No distortion of lower symmetry was looked for, except any that an order of spins or orbitals brings, so the crystal may be unstable against one.", "The hull is built from a list of measured and predicted phases of these elements, in the same method. Most of those were relaxed by a learned potential and then loosely by DFT, which in a few left the potential's cell as it was.", "In our tests the cohesive energies of 22 transition metals missed by 0.4 eV per atom on average, and a compound carries its elements' errors in proportion.", "The states at the Fermi level are averaged over about 0.1 eV.", "A label such as Ag1 counts that element's sites, in the structure's order.", "The formation energy is relative to double hcp La, fcc Ag and hcp Zn.", "Our list of phases has no other structure of this formula, so none was compared."], "values": {"formation_energy_eV_per_atom": -0.153, "energy_above_hull_meV_per_atom": 26, "cohesive_energy_eV_per_atom": 2.83, "band_gap_eV": 0.0, "states_at_fermi_level_per_eV_per_atom": 0.43, "unenhanced_sommerfeld_coefficient_mJ_per_K2_per_mol_of_atoms": 1.02, "density_g_per_cm3": 8.8, "volume_Å3_per_atom": 19.22, "magnetic_order": "none", "dimensions_of_bonding": 3, "is_polar": false, "nearest_neighbours_Å": {"Zn–Zn": 2.53, "Ag–Zn": 2.63, "Ag–Ag": 2.89, "La–Zn": 3.28}, "neighbours": {"La": "8 Zn at 3.28 Å and 8 Ag at 3.51 Å", "Ag1": "12 Ag (8 at 2.89 and 4 at 3.02 Å) [cuboctahedron]", "Ag2": "12 Ag (8 at 2.89 and 4 at 3.02 Å)", "Ag3": "2 Zn at 2.63 Å, 8 Ag (4 at 2.89 and 4 at 3.02 Å) and 2 La at 3.51 Å", "Zn": "1 Zn at 2.53 Å, 4 Ag at 2.63 Å and 4 La at 3.28 Å"}, "lowest_mixture_of_other_formulas": [{"formula": "LaAg8Zn4", "space_group": "I4/mmm", "share_of_atoms": 0.722, "formation_energy_eV_per_atom": -0.158, "structure_is_from": "OQMD"}, {"formula": "La14Ag51", "space_group": "P-6", "share_of_atoms": 0.258, "formation_energy_eV_per_atom": -0.253, "structure_is_from": "the Materials Project"}, {"formula": "Ag", "share_of_atoms": 0.02}], "energy_above_that_mixture_meV_per_atom": 26}, "structure": {"cell": {"a": 4.275, "c": 9.462}, "sites": [["La", "1a", 0, 0, 0], ["Ag", "1b", 0, 0, 0.5], ["Ag", "1d", 0.5, 0.5, 0.5], ["Ag", "4i", 0, 0.5, 0.2947], ["Zn", "2h", 0.5, 0.5, 0.1335]], "relaxed_in": "r²SCAN", "before_relaxation": {"source": "a calculated one from the Alexandria database", "space_group": "P4/mmm", "cell": {"a": 4.284, "c": 9.667}, "sites": [["La", "1a", 0, 0, 0], ["Ag", "1b", 0, 0, 0.5], ["Ag", "1d", 0.5, 0.5, 0.5], ["Ag", "4i", 0, 0.5, 0.2929], ["Zn", "2h", 0.5, 0.5, 0.1312]]}}, "notes_on_the_results": {"notes": ["No lower state came from starting with parallel or opposed spins."]}, "run_times": {"relaxation_and_ground_state": ["The learned potential PET-MAD, first guess at the structure, which DFT may not use (9 atoms): 16 s on 4 vCPUs (AMD EPYC).", "r²SCAN single point, 10 runs: from 6 s (9 atoms, 196 k-points, light settings) to 32 s (18 atoms, 98 k-points, spin-polarised, light settings) on 4 vCPUs (AMD EPYC), summing to 2.5 min.", "r²SCAN single point (18 atoms, 128 k-points, spin-polarised, light settings): 16 s on 16 vCPUs (AMD EPYC).", "r²SCAN relaxation (9 atoms, 256 k-points, 7 steps): 20 s on 4 vCPUs (AMD EPYC).", "r²SCAN relaxation (9 atoms, 576 k-points, 6 steps): 16 s on 16 vCPUs (AMD EPYC).", "r²SCAN single point with band energies (9 atoms, 294 k-points, bands at 144 k-points): 9 s on 16 vCPUs (AMD EPYC).", "Together these used 23 vCPU-minutes."]}}